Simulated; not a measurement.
{"material": "amorphous Zn₀.₆Al₀.₄O₁.₂ on GaN", "family": "amorphous insulators on GaN and silicon carbide", "design": {"channel": "GaN", "host": "Zn", "guest": "Al", "share": 0.4, "nitrogen": 0}, "what": "one periodic stack of amorphous Zn₀.₆Al₀.₄O₁.₂ and GaN(0001), with two interfaces", "formula": "Al26Ga120Zn39H18N120O87", "method": "Quenched from the melt with the learned potential PET-MAD, and partly relaxed in r²SCAN with the channel's inner planes held. The barriers use this stack's line-up, HSE06 edges for the channel, and dielectric-dependent PBE0 edges for the vibrating glass. The channel is two mirrored halves, whose backs are capped with hydrogen and face each other across a gap.", "check_against_measurements": {"summary": "Barriers for holes were compared with 18 photoemission values from three groups, mostly of simple oxides on GaN. A change of insulator within one group's values was 0.63 eV off, against 1.03 eV for predicting no change, but among the metal oxides alone it was hardly better than predicting no change. Barriers for electrons failed the same check (1.6 eV off, no better than no change), and oxynitrides, the interface's own dipole and the other properties are unchecked.", "properties": {"barrier for holes": {"bar": "missed, with an error in a change of 0.63 eV, where 0.5 was allowed and predicting no change gives 1.03", "least_change_taken_as_resolved": "0.65 eV"}}, "failed": {"barrier for electrons": "an error in a change of 1.63 eV, against a bar of 0.50 and 1.60 for predicting no change"}}, "known_limit": "Against 12 measured cases on GaN and SiC, ten of this method's conduction edges were within about 0.8 eV, as often high as low. MgO's was about 3 eV too low, and that of an oxide of Al and Ti 1.5 eV too high. So a change in the barrier for electrons between insulators was no better than predicting none.", "caveats": ["By our own rule, a cell is partly crystallised if its cations' strongest Bragg peak is over half a perfect crystal's. Glassy ones have 0.15 to 0.4 of it, and some lie between.", "The hybrid's gaps of these glasses can miss those of real films by about 2 eV either way. Silica's is 9.9 eV against a measured 8.9 (Afanas'ev and Stesmans, 2000), and MgO's barriers on GaN are 2.3 eV for holes and 0.1 for electrons, against a measured 1.2 and 2.8 (Supardan and colleagues, 2019)."], "against_photoemission": "This very pair wasn't compared. In the check's ZnO on GaN, the barrier for holes is 0.71 eV below one group's measured value. This design may miss by another amount.", "quench_ps": 14.1, "partly_crystallised": false, "strongest_bragg_peak_of_the_cations": 0.214, "barriers_ev": {"electrons": 1.084, "holes": 0.496}, "r2scan_gap_at_one_k_point_ev": 1.291, "largest_force_left_ev_angstrom": 0.293, "structure_from_learned_potential": {"lattice_angstrom": [[9.567, 5.524, 0.0], [-9.567, 5.524, 0.0], [0.0, 0.0, 48.312]], "sites_fractional": [["Ga", 0.0043, 0.5033, 0.5815], ["Ga", 0.1717, 0.8338, 0.5788], ["Ga", 0.0017, 0.9976, 0.5795], ["Ga", 0.1639, 0.3293, 0.5799], ["Ga", 0.335, 0.6637, 0.579], ["Ga", 0.3361, 0.1675, 0.5795], ["Ga", 0.4964, 0.4982, 0.5815], ["Ga", 0.6666, 0.8348, 0.5817], ["Ga", 0.5038, 0.0018, 0.5797], ["Ga", 0.6694, 0.3382, 0.579], ["Ga", 0.8368, 0.6652, 0.5803], ["Ga", 0.8383, 0.1688, 0.5808], ["N", 0.1688, 0.6663, 0.5671], ["N", 0.337, 0.0015, 0.5671], ["N", 0.1682, 0.1648, 0.567], ["N", 0.3319, 0.4957, 0.5667], ["N", 0.5006, 0.8332, 0.5669], ["N", 0.5003, 0.3346, 0.5667], ["N", 0.667, 0.6662, 0.5694], ["N", 0.8349, 0.9994, 0.5677], ["N", 0.6706, 0.17, 0.5676], ["N", 0.8388, 0.5011, 0.5667], ["N", 0.0028, 0.8318, 0.5665], ["N", 0.0007, 0.336, 0.5675], ["Ga", 0.1664, 0.666, 0.5267], ["Ga", 0.334, 0.0004, 0.5266], ["Ga", 0.1669, 0.1665, 0.5267], ["Ga", 0.3333, 0.4991, 0.5267], ["Ga", 0.5003, 0.8333, 0.5268], ["Ga", 0.4999, 0.3339, 0.5267], ["Ga", 0.6665, 0.6666, 0.5278], ["Ga", 0.8333, 0.9998, 0.5272], ["Ga", 0.6675, 0.1673, 0.527], ["Ga", 0.8346, 0.5004, 0.5267], ["Ga", 0.0001, 0.833, 0.5265], ["Ga", 0.9999, 0.3339, 0.5271], ["N", 0.0, 0.5, 0.5138], ["N", 0.1667, 0.8333, 0.5138], ["N", 0.0, 0.0, 0.5138], ["N", 0.1667, 0.3333, 0.5138], ["N", 0.3333, 0.6667, 0.5138], ["N", 0.3333, 0.1667, 0.5138], ["N", 0.5, 0.5, 0.5138], ["N", 0.6667, 0.8333, 0.5138], ["N", 0.5, 0.0, 0.5138], ["N", 0.6667, 0.3333, 0.5138], ["N", 0.8333, 0.6667, 0.5138], ["N", 0.8333, 0.1667, 0.5138], ["Ga", 0.0, 0.5, 0.4732], ["Ga", 0.1667, 0.8333, 0.4732], ["Ga", 0.0, 0.0, 0.4732], ["Ga", 0.1667, 0.3333, 0.4732], ["Ga", 0.3333, 0.6667, 0.4732], ["Ga", 0.3333, 0.1667, 0.4732], ["Ga", 0.5, 0.5, 0.4732], ["Ga", 0.6667, 0.8333, 0.4732], ["Ga", 0.5, 0.0, 0.4732], ["Ga", 0.6667, 0.3333, 0.4732], ["Ga", 0.8333, 0.6667, 0.4732], ["Ga", 0.8333, 0.1667, 0.4732], ["N", 0.1667, 0.6667, 0.46], ["N", 0.3333, 1.0, 0.46], ["N", 0.1667, 0.1667, 0.46], ["N", 0.3333, 0.5, 0.46], ["N", 0.5, 0.8333, 0.46], ["N", 0.5, 0.3333, 0.46], ["N", 0.6667, 0.6667, 0.46], ["N", 0.8333, 1.0, 0.46], ["N", 0.6667, 0.1667, 0.46], ["N", 0.8333, 0.5, 0.46], ["N", 0.0, 0.8333, 0.46], ["N", 1.0, 0.3333, 0.46], ["Ga", 0.1667, 0.6667, 0.4195], ["Ga", 0.3333, 1.0, 0.4195], ["Ga", 0.1667, 0.1667, 0.4195], ["Ga", 0.3333, 0.5, 0.4195], ["Ga", 0.5, 0.8333, 0.4195], ["Ga", 0.5, 0.3333, 0.4195], ["Ga", 0.6667, 0.6667, 0.4195], ["Ga", 0.8333, 1.0, 0.4195], ["Ga", 0.6667, 0.1667, 0.4195], ["Ga", 0.8333, 0.5, 0.4195], ["Ga", 0.0, 0.8333, 0.4195], ["Ga", 1.0, 0.3333, 0.4195], ["N", 0.0, 0.5, 0.4062], ["N", 0.1667, 0.8333, 0.4062], ["N", 0.0, 0.0, 0.4062], ["N", 0.1667, 0.3333, 0.4062], ["N", 0.3333, 0.6667, 0.4062], ["N", 0.3333, 0.1667, 0.4062], ["N", 0.5, 0.5, 0.4062], ["N", 0.6667, 0.8333, 0.4062], ["N", 0.5, 0.0, 0.4062], ["N", 0.6667, 0.3333, 0.4062], ["N", 0.8333, 0.6667, 0.4062], ["N", 0.8333, 0.1667, 0.4062], ["Ga", 0.0, 0.5, 0.3657], ["Ga", 0.1667, 0.8333, 0.3657], ["Ga", 0.0, 0.0, 0.3657], ["Ga", 0.1667, 0.3333, 0.3657], ["Ga", 0.3333, 0.6667, 0.3657], ["Ga", 0.3333, 0.1667, 0.3657], ["Ga", 0.5, 0.5, 0.3657], ["Ga", 0.6667, 0.8333, 0.3657], ["Ga", 0.5, 0.0, 0.3657], ["Ga", 0.6667, 0.3333, 0.3657], ["Ga", 0.8333, 0.6667, 0.3657], ["Ga", 0.8333, 0.1667, 0.3657], ["N", 0.1667, 0.6667, 0.3525], ["N", 0.3333, 1.0, 0.3525], ["N", 0.1667, 0.1667, 0.3525], ["N", 0.3333, 0.5, 0.3525], ["N", 0.5, 0.8333, 0.3525], ["N", 0.5, 0.3333, 0.3525], ["N", 0.6667, 0.6667, 0.3525], ["N", 0.8333, 1.0, 0.3525], ["N", 0.6667, 0.1667, 0.3525], ["N", 0.8333, 0.5, 0.3525], ["N", 0.0, 0.8333, 0.3525], ["N", 1.0, 0.3333, 0.3525], ["H", 0.3333, 1.0, 0.3314], ["H", 0.1667, 0.1667, 0.3314], ["H", 0.3333, 0.5, 0.3314], ["H", 0.5, 0.8333, 0.3314], ["H", 0.6667, 0.6667, 0.3314], ["H", 0.6667, 0.1667, 0.3314], ["H", 0.8333, 0.5, 0.3314], ["H", 0.0, 0.8333, 0.3314], ["H", 1.0, 0.3333, 0.3314], ["Ga", 0.0004, 0.5033, 0.0012], ["Ga", 0.1685, 0.8358, 0.001], ["Ga", 0.0022, 0.0071, 0.9983], ["Ga", 0.1749, 0.3348, 0.0009], ["Ga", 0.3326, 0.666, 0.0018], ["Ga", 0.33, 0.1661, 0.0002], ["Ga", 0.5007, 0.5057, 0.0006], ["Ga", 0.6695, 0.8374, 0.0009], ["Ga", 0.4992, 0.0021, 0.0006], ["Ga", 0.6652, 0.3364, 0.0004], ["Ga", 0.8332, 0.6684, 0.0009], ["Ga", 0.8357, 0.1731, 0.9995], ["N", 0.1662, 0.6686, 0.0141], ["N", 0.3338, 0.0011, 0.0143], ["N", 0.1651, 0.1657, 0.0142], ["N", 0.3354, 0.5034, 0.015], ["N", 0.5007, 0.8349, 0.0126], ["N", 0.4972, 0.3357, 0.0125], ["N", 0.6684, 0.6709, 0.0142], ["N", 0.8348, 0.0065, 0.0127], ["N", 0.6685, 0.1691, 0.0129], ["N", 0.834, 0.5021, 0.0137], ["N", 0.0011, 0.8383, 0.0118], ["N", 0.0042, 0.3362, 0.0119], ["Ga", 0.1667, 0.667, 0.0543], ["Ga", 0.3335, 0.0003, 0.0542], ["Ga", 0.1664, 0.166, 0.054], ["Ga", 0.3338, 0.5002, 0.0545], ["Ga", 0.5003, 0.8336, 0.0537], ["Ga", 0.4992, 0.3335, 0.0535], ["Ga", 0.6667, 0.667, 0.0542], ["Ga", 0.8342, 0.0012, 0.0535], ["Ga", 0.6672, 0.1669, 0.0537], ["Ga", 0.8333, 0.5003, 0.0541], ["Ga", 0.0003, 0.8347, 0.0533], ["Ga", 0.0008, 0.3334, 0.0535], ["N", 0.0, 0.5, 0.067], ["N", 0.1667, 0.8333, 0.067], ["N", 0.0, 0.0, 0.067], ["N", 0.1667, 0.3333, 0.067], ["N", 0.3333, 0.6667, 0.067], ["N", 0.3333, 0.1667, 0.067], ["N", 0.5, 0.5, 0.067], ["N", 0.6667, 0.8333, 0.067], ["N", 0.5, 0.0, 0.067], ["N", 0.6667, 0.3333, 0.067], ["N", 0.8333, 0.6667, 0.067], ["N", 0.8333, 0.1667, 0.067], ["Ga", 0.0, 0.5, 0.1075], ["Ga", 0.1667, 0.8333, 0.1075], ["Ga", 0.0, 0.0, 0.1075], ["Ga", 0.1667, 0.3333, 0.1075], ["Ga", 0.3333, 0.6667, 0.1075], ["Ga", 0.3333, 0.1667, 0.1075], ["Ga", 0.5, 0.5, 0.1075], ["Ga", 0.6667, 0.8333, 0.1075], ["Ga", 0.5, 0.0, 0.1075], ["Ga", 0.6667, 0.3333, 0.1075], ["Ga", 0.8333, 0.6667, 0.1075], ["Ga", 0.8333, 0.1667, 0.1075], ["N", 0.1667, 0.6667, 0.1208], ["N", 0.3333, 1.0, 0.1208], ["N", 0.1667, 0.1667, 0.1208], ["N", 0.3333, 0.5, 0.1208], ["N", 0.5, 0.8333, 0.1208], ["N", 0.5, 0.3333, 0.1208], ["N", 0.6667, 0.6667, 0.1208], ["N", 0.8333, 1.0, 0.1208], ["N", 0.6667, 0.1667, 0.1208], ["N", 0.8333, 0.5, 0.1208], ["N", 0.0, 0.8333, 0.1208], ["N", 1.0, 0.3333, 0.1208], ["Ga", 0.1667, 0.6667, 0.1613], ["Ga", 0.3333, 1.0, 0.1613], ["Ga", 0.1667, 0.1667, 0.1613], ["Ga", 0.3333, 0.5, 0.1613], ["Ga", 0.5, 0.8333, 0.1613], ["Ga", 0.5, 0.3333, 0.1613], ["Ga", 0.6667, 0.6667, 0.1613], ["Ga", 0.8333, 1.0, 0.1613], ["Ga", 0.6667, 0.1667, 0.1613], ["Ga", 0.8333, 0.5, 0.1613], ["Ga", 0.0, 0.8333, 0.1613], ["Ga", 1.0, 0.3333, 0.1613], ["N", 0.0, 0.5, 0.1745], ["N", 0.1667, 0.8333, 0.1745], ["N", 0.0, 0.0, 0.1745], ["N", 0.1667, 0.3333, 0.1745], ["N", 0.3333, 0.6667, 0.1745], ["N", 0.3333, 0.1667, 0.1745], ["N", 0.5, 0.5, 0.1745], ["N", 0.6667, 0.8333, 0.1745], ["N", 0.5, 0.0, 0.1745], ["N", 0.6667, 0.3333, 0.1745], ["N", 0.8333, 0.6667, 0.1745], ["N", 0.8333, 0.1667, 0.1745], ["Ga", 0.0, 0.5, 0.215], ["Ga", 0.1667, 0.8333, 0.215], ["Ga", 0.0, 0.0, 0.215], ["Ga", 0.1667, 0.3333, 0.215], ["Ga", 0.3333, 0.6667, 0.215], ["Ga", 0.3333, 0.1667, 0.215], ["Ga", 0.5, 0.5, 0.215], ["Ga", 0.6667, 0.8333, 0.215], ["Ga", 0.5, 0.0, 0.215], ["Ga", 0.6667, 0.3333, 0.215], ["Ga", 0.8333, 0.6667, 0.215], ["Ga", 0.8333, 0.1667, 0.215], ["N", 0.1667, 0.6667, 0.2283], ["N", 0.3333, 1.0, 0.2283], ["N", 0.1667, 0.1667, 0.2283], ["N", 0.3333, 0.5, 0.2283], ["N", 0.5, 0.8333, 0.2283], ["N", 0.5, 0.3333, 0.2283], ["N", 0.6667, 0.6667, 0.2283], ["N", 0.8333, 1.0, 0.2283], ["N", 0.6667, 0.1667, 0.2283], ["N", 0.8333, 0.5, 0.2283], ["N", 0.0, 0.8333, 0.2283], ["N", 1.0, 0.3333, 0.2283], ["H", 0.3333, 1.0, 0.2494], ["H", 0.1667, 0.1667, 0.2494], ["H", 0.3333, 0.5, 0.2494], ["H", 0.5, 0.8333, 0.2494], ["H", 0.6667, 0.6667, 0.2494], ["H", 0.6667, 0.1667, 0.2494], ["H", 0.8333, 0.5, 0.2494], ["H", 0.0, 0.8333, 0.2494], ["H", 1.0, 0.3333, 0.2494], ["O", 0.6952, 0.6466, 0.9142], ["O", 0.832, 0.1591, 0.619], ["O", 0.6211, 0.1238, 0.9071], ["O", 0.4042, 0.7276, 0.8299], ["O", 0.7759, 0.242, 0.8009], ["O", 0.3277, 0.9797, 0.8126], ["O", 0.6676, 0.4424, 0.7141], ["O", 0.5086, 0.5583, 0.9632], ["Zn", 0.623, 0.9575, 0.8991], ["O", 0.8807, 0.671, 0.6176], ["Zn", 0.131, 0.8809, 0.8315], ["Al", 0.3273, 0.9895, 0.9491], ["O", 0.0247, 0.9802, 0.617], ["Zn", 0.8367, 0.037, 0.8531], ["Zn", 0.817, 0.8201, 0.8155], ["Zn", 0.3608, 0.3241, 0.7903], ["O", 0.8984, 0.3961, 0.7054], ["O", 0.2225, 0.1426, 0.7764], ["Al", 0.0214, 0.8304, 0.6306], ["Al", 0.8148, 0.2064, 0.7115], ["Al", 0.1139, 0.0807, 0.8781], ["O", 0.6711, 0.3365, 0.963], ["Zn", 0.4346, 0.9129, 0.8453], ["O", 0.7887, 0.7866, 0.6935], ["O", 0.5125, 0.5405, 0.8579], ["O", 0.2412, 0.3411, 0.9657], ["O", 0.0043, 0.5151, 0.6211], ["O", 0.4611, 0.0955, 0.8608], ["Zn", 0.0371, 0.127, 0.7861], ["O", 0.705, 0.4915, 0.7943], ["O", 0.6475, 0.1911, 0.7011], ["Al", 0.3818, 0.4009, 0.7267], ["Zn", 0.2923, 0.4647, 0.6354], ["Zn", 0.2997, 0.5925, 0.6933], ["Zn", 0.9868, 0.8115, 0.7454], ["Al", 0.8335, 0.4969, 0.6355], ["O", 0.2993, 0.6292, 0.9637], ["O", 0.2915, 0.1129, 0.9637], ["Zn", 0.5701, 0.7497, 0.852], ["Zn", 0.0945, 0.6786, 0.7831], ["O", 0.3323, 0.0122, 0.9136], ["O", 0.3553, 0.1774, 0.6187], ["O", 0.8043, 0.6574, 0.9633], ["O", 0.2126, 0.2104, 0.9031], ["O", 0.9628, 0.6835, 0.7169], ["O", 0.0393, 0.8353, 0.6652], ["Al", 0.1712, 0.6604, 0.9484], ["Zn", 0.1923, 0.6358, 0.8419], ["O", 0.2053, 0.1901, 0.6725], ["O", 0.6515, 0.8602, 0.6191], ["Al", 0.3676, 0.1222, 0.835], ["O", 0.3594, 0.0326, 0.675], ["O", 0.6317, 0.9654, 0.666], ["Zn", 0.3376, 0.4998, 0.8417], ["Zn", 0.16, 0.1523, 0.6339], ["Zn", 0.6047, 0.4707, 0.8341], ["O", 0.1639, 0.4228, 0.6677], ["O", 0.3113, 0.6781, 0.7706], ["Zn", 0.8319, 0.8148, 0.8927], ["O", 0.1001, 0.3893, 0.9257], ["Zn", 0.1771, 0.8463, 0.8939], ["Al", 0.6725, 0.6853, 0.9484], ["O", 0.2119, 0.6964, 0.9137], ["O", 0.8121, 0.5577, 0.6685], ["O", 0.7162, 0.998, 0.7229], ["Zn", 0.1877, 0.6722, 0.6384], ["O", 0.3245, 0.6396, 0.6167], ["O", 0.7688, 0.4856, 0.8514], ["Zn", 0.3527, 0.0009, 0.6367], ["O", 0.0585, 0.5588, 0.8133], ["O", 0.0086, 0.1553, 0.8688], ["O", 0.8694, 0.0246, 0.8076], ["O", 0.5173, 0.0141, 0.6182], ["O", 0.1862, 0.631, 0.7194], ["Zn", 0.4851, 0.7714, 0.6424], ["O", 0.2018, 0.0782, 0.8476], ["Zn", 0.6457, 0.1739, 0.9448], ["Al", 0.8973, 0.325, 0.7726], ["Al", 0.3623, 0.1884, 0.6828], ["O", 0.3364, 0.7394, 0.6664], ["O", 0.7708, 0.8321, 0.8556], ["Al", 0.3223, 0.6448, 0.896], ["O", 0.6691, 0.3959, 0.6153], ["O", 0.9849, 0.9829, 0.7475], ["O", 0.5128, 0.3196, 0.6663], ["Al", 0.5052, 0.3426, 0.6315], ["Zn", 0.9635, 0.3264, 0.6434], ["O", 0.3871, 0.5477, 0.9142], ["O", 0.6141, 0.9535, 0.7793], ["Zn", 0.7778, 0.5033, 0.9407], ["O", 0.194, 0.8212, 0.9623], ["Zn", 0.1227, 0.326, 0.8904], ["O", 0.7026, 0.8512, 0.9621], ["O", 0.0346, 0.9057, 0.8912], ["O", 0.0402, 0.2996, 0.7758], ["O", 0.8376, 0.1811, 0.9572], ["Zn", 0.7411, 0.3977, 0.8849], ["O", 0.7799, 0.2101, 0.7478], ["O", 0.371, 0.232, 0.7187], ["O", 0.995, 0.0434, 0.9606], ["O", 0.4864, 0.0111, 0.9626], ["O", 0.446, 0.915, 0.7297], ["Zn", 0.5643, 0.2684, 0.7316], ["Al", 0.9038, 0.7214, 0.6856], ["Al", 0.3331, 0.5004, 0.9482], ["O", 0.1825, 0.834, 0.7578], ["O", 0.2207, 0.5179, 0.8699], ["Zn", 0.6482, 0.6087, 0.7113], ["Al", 0.7261, 0.0612, 0.8061], ["Al", 0.8372, 0.0143, 0.9459], ["O", 0.9644, 0.771, 0.8104], ["O", 0.7921, 0.9663, 0.9118], ["Al", 0.6377, 0.5835, 0.7748], ["O", 0.0095, 0.5161, 0.962], ["Zn", 0.7824, 0.892, 0.7417], ["Al", 0.1171, 0.272, 0.6886], ["Al", 0.607, 0.0384, 0.7484], ["O", 0.5194, 0.143, 0.7626], ["O", 0.4731, 0.7963, 0.8837], ["O", 0.4604, 0.4676, 0.6198], ["O", 0.97, 0.5021, 0.7601], ["O", 0.7419, 0.7044, 0.749], ["Zn", 0.1798, 0.1741, 0.9413], ["Zn", 0.1626, 0.1401, 0.7378], ["O", 0.1365, 0.3019, 0.6176], ["Zn", 0.777, 0.9518, 0.6865], ["O", 0.4714, 0.2806, 0.8173], ["O", 0.1823, 0.8383, 0.6182], ["O", 0.6538, 0.0011, 0.8394], ["Al", 0.9466, 0.3658, 0.9383], ["O", 0.1944, 0.3178, 0.7221], ["O", 0.801, 0.3395, 0.6542], ["O", 0.6237, 0.692, 0.8003], ["Al", 0.6742, 0.0259, 0.6319], ["O", 0.8484, 0.4136, 0.917], ["Al", 0.2926, 0.7698, 0.7419], ["Zn", 0.8855, 0.5677, 0.8203], ["Al", 0.4796, 0.1448, 0.8952], ["Zn", 0.1919, 0.4851, 0.783], ["Zn", 0.5176, 0.4885, 0.8964], ["Zn", 0.4966, 0.9896, 0.6905], ["Zn", 0.6247, 0.2837, 0.7933], ["Al", 0.7383, 0.3812, 0.6861], ["O", 0.4467, 0.5496, 0.7059], ["Zn", 0.3172, 0.0252, 0.7746], ["O", 0.548, 0.3279, 0.8987], ["O", 0.9308, 0.1683, 0.6899], ["O", 0.2132, 0.8047, 0.8575], ["O", 0.2909, 0.4288, 0.807], ["Al", 0.001, 0.548, 0.7243], ["O", 0.4748, 0.4498, 0.759], ["Zn", 0.4846, 0.7552, 0.7925]]}, "structure_after_r2scan": {"lattice_angstrom": [[9.567, 5.524, 0.0], [-9.567, 5.524, 0.0], [0.0, 0.0, 48.312]], "sites_fractional": [["Ga", 0.002, 0.5017, 0.582], ["Ga", 0.1692, 0.8325, 0.5797], ["Ga", 0.0003, 0.9968, 0.5796], ["Ga", 0.1631, 0.3281, 0.58], ["Ga", 0.3335, 0.6628, 0.5794], ["Ga", 0.3345, 0.1667, 0.5798], ["Ga", 0.4944, 0.4971, 0.5821], ["Ga", 0.6646, 0.8342, 0.5822], ["Ga", 0.5013, 0.0006, 0.5802], ["Ga", 0.6671, 0.3372, 0.5792], ["Ga", 0.8347, 0.6641, 0.5806], ["Ga", 0.837, 0.1681, 0.5818], ["N", 0.1669, 0.6655, 0.5675], ["N", 0.3346, 0.0, 0.5674], ["N", 0.167, 0.1635, 0.5668], ["N", 0.331, 0.4953, 0.5668], ["N", 0.4987, 0.8325, 0.567], ["N", 0.4985, 0.334, 0.5667], ["N", 0.6651, 0.6655, 0.5696], ["N", 0.8336, 0.999, 0.568], ["N", 0.6689, 0.1691, 0.5679], ["N", 0.8369, 0.5, 0.5668], ["N", 0.0012, 0.8306, 0.5666], ["N", 0.9991, 0.3349, 0.5678], ["Ga", 0.1662, 0.666, 0.5271], ["Ga", 0.3336, 0.0001, 0.5269], ["Ga", 0.1669, 0.1664, 0.5268], ["Ga", 0.3333, 0.4991, 0.5269], ["Ga", 0.5, 0.8333, 0.527], ["Ga", 0.4996, 0.3339, 0.5268], ["Ga", 0.6662, 0.6665, 0.5281], ["Ga", 0.8331, 0.9998, 0.5275], ["Ga", 0.6674, 0.1672, 0.5273], ["Ga", 0.8346, 0.5003, 0.5269], ["Ga", 0.0001, 0.8329, 0.5268], ["Ga", 0.9995, 0.3338, 0.5274], ["N", 0.0, 0.5, 0.5138], ["N", 0.1667, 0.8333, 0.5138], ["N", 0.0, 0.0, 0.5138], ["N", 0.1667, 0.3333, 0.5138], ["N", 0.3333, 0.6667, 0.5138], ["N", 0.3333, 0.1667, 0.5138], ["N", 0.5, 0.5, 0.5138], ["N", 0.6667, 0.8333, 0.5138], ["N", 0.5, 0.0, 0.5138], ["N", 0.6667, 0.3333, 0.5138], ["N", 0.8333, 0.6667, 0.5138], ["N", 0.8333, 0.1667, 0.5138], ["Ga", 0.0, 0.5, 0.4732], ["Ga", 0.1667, 0.8333, 0.4732], ["Ga", 0.0, 0.0, 0.4732], ["Ga", 0.1667, 0.3333, 0.4732], ["Ga", 0.3333, 0.6667, 0.4732], ["Ga", 0.3333, 0.1667, 0.4732], ["Ga", 0.5, 0.5, 0.4732], ["Ga", 0.6667, 0.8333, 0.4732], ["Ga", 0.5, 0.0, 0.4732], ["Ga", 0.6667, 0.3333, 0.4732], ["Ga", 0.8333, 0.6667, 0.4732], ["Ga", 0.8333, 0.1667, 0.4732], ["N", 0.1667, 0.6667, 0.46], ["N", 0.3333, 1.0, 0.46], ["N", 0.1667, 0.1667, 0.46], ["N", 0.3333, 0.5, 0.46], ["N", 0.5, 0.8333, 0.46], ["N", 0.5, 0.3333, 0.46], ["N", 0.6667, 0.6667, 0.46], ["N", 0.8333, 1.0, 0.46], ["N", 0.6667, 0.1667, 0.46], ["N", 0.8333, 0.5, 0.46], ["N", 0.0, 0.8333, 0.46], ["N", 1.0, 0.3333, 0.46], ["Ga", 0.1667, 0.6667, 0.4195], ["Ga", 0.3333, 1.0, 0.4195], ["Ga", 0.1667, 0.1667, 0.4195], ["Ga", 0.3333, 0.5, 0.4195], ["Ga", 0.5, 0.8333, 0.4195], ["Ga", 0.5, 0.3333, 0.4195], ["Ga", 0.6667, 0.6667, 0.4195], ["Ga", 0.8333, 1.0, 0.4195], ["Ga", 0.6667, 0.1667, 0.4195], ["Ga", 0.8333, 0.5, 0.4195], ["Ga", 0.0, 0.8333, 0.4195], ["Ga", 1.0, 0.3333, 0.4195], ["N", 0.0, 0.5, 0.4062], ["N", 0.1667, 0.8333, 0.4062], ["N", 0.0, 0.0, 0.4062], ["N", 0.1667, 0.3333, 0.4062], ["N", 0.3333, 0.6667, 0.4062], ["N", 0.3333, 0.1667, 0.4062], ["N", 0.5, 0.5, 0.4062], ["N", 0.6667, 0.8333, 0.4062], ["N", 0.5, 0.0, 0.4062], ["N", 0.6667, 0.3333, 0.4062], ["N", 0.8333, 0.6667, 0.4062], ["N", 0.8333, 0.1667, 0.4062], ["Ga", 0.0, 0.5, 0.3657], ["Ga", 0.1667, 0.8333, 0.3657], ["Ga", 0.0, 0.0, 0.3657], ["Ga", 0.1667, 0.3333, 0.3657], ["Ga", 0.3333, 0.6667, 0.3657], ["Ga", 0.3333, 0.1667, 0.3657], ["Ga", 0.5, 0.5, 0.3657], ["Ga", 0.6667, 0.8333, 0.3657], ["Ga", 0.5, 0.0, 0.3657], ["Ga", 0.6667, 0.3333, 0.3657], ["Ga", 0.8333, 0.6667, 0.3657], ["Ga", 0.8333, 0.1667, 0.3657], ["N", 0.1667, 0.6667, 0.3525], ["N", 0.3333, 1.0, 0.3525], ["N", 0.1667, 0.1667, 0.3525], ["N", 0.3333, 0.5, 0.3525], ["N", 0.5, 0.8333, 0.3525], ["N", 0.5, 0.3333, 0.3525], ["N", 0.6667, 0.6667, 0.3525], ["N", 0.8333, 1.0, 0.3525], ["N", 0.6667, 0.1667, 0.3525], ["N", 0.8333, 0.5, 0.3525], ["N", 0.0, 0.8333, 0.3525], ["N", 1.0, 0.3333, 0.3525], ["H", 0.3333, 1.0, 0.3314], ["H", 0.1667, 0.1667, 0.3314], ["H", 0.3333, 0.5, 0.3314], ["H", 0.5, 0.8333, 0.3314], ["H", 0.6667, 0.6667, 0.3314], ["H", 0.6667, 0.1667, 0.3314], ["H", 0.8333, 0.5, 0.3314], ["H", 0.0, 0.8333, 0.3314], ["H", 1.0, 0.3333, 0.3314], ["Ga", 0.0009, 0.5024, 0.0012], ["Ga", 0.1692, 0.8342, 0.001], ["Ga", 0.002, 0.0044, 0.9983], ["Ga", 0.1751, 0.3323, 0.001], ["Ga", 0.3326, 0.6633, 0.0015], ["Ga", 0.3303, 0.1645, 0.0001], ["Ga", 0.4989, 0.5031, 0.9998], ["Ga", 0.6692, 0.8346, 0.0006], ["Ga", 0.5004, 0.001, 0.0004], ["Ga", 0.6663, 0.3352, 0.9998], ["Ga", 0.832, 0.6653, 0.0005], ["Ga", 0.8363, 0.1712, 0.9991], ["N", 0.1671, 0.6673, 0.0142], ["N", 0.3347, 0.9995, 0.0143], ["N", 0.1651, 0.1629, 0.0143], ["N", 0.3353, 0.5014, 0.015], ["N", 0.5008, 0.8331, 0.0125], ["N", 0.4981, 0.3344, 0.0123], ["N", 0.6673, 0.6684, 0.0141], ["N", 0.8347, 0.0044, 0.0126], ["N", 0.6696, 0.168, 0.0128], ["N", 0.8343, 0.5004, 0.0138], ["N", 0.0009, 0.8356, 0.0117], ["N", 0.0043, 0.3346, 0.0119], ["Ga", 0.1668, 0.6669, 0.0542], ["Ga", 0.3336, 0.0002, 0.0541], ["Ga", 0.1663, 0.1657, 0.054], ["Ga", 0.334, 0.5001, 0.0544], ["Ga", 0.5002, 0.8334, 0.0535], ["Ga", 0.4994, 0.3336, 0.0532], ["Ga", 0.6663, 0.6666, 0.0539], ["Ga", 0.834, 0.001, 0.0534], ["Ga", 0.6673, 0.1669, 0.0535], ["Ga", 0.8332, 0.5001, 0.0539], ["Ga", 0.0001, 0.8342, 0.0531], ["Ga", 0.0007, 0.3332, 0.0533], ["N", 0.0, 0.5, 0.067], ["N", 0.1667, 0.8333, 0.067], ["N", 0.0, 0.0, 0.067], ["N", 0.1667, 0.3333, 0.067], ["N", 0.3333, 0.6667, 0.067], ["N", 0.3333, 0.1667, 0.067], ["N", 0.5, 0.5, 0.067], ["N", 0.6667, 0.8333, 0.067], ["N", 0.5, 0.0, 0.067], ["N", 0.6667, 0.3333, 0.067], ["N", 0.8333, 0.6667, 0.067], ["N", 0.8333, 0.1667, 0.067], ["Ga", 0.0, 0.5, 0.1075], ["Ga", 0.1667, 0.8333, 0.1075], ["Ga", 0.0, 0.0, 0.1075], ["Ga", 0.1667, 0.3333, 0.1075], ["Ga", 0.3333, 0.6667, 0.1075], ["Ga", 0.3333, 0.1667, 0.1075], ["Ga", 0.5, 0.5, 0.1075], ["Ga", 0.6667, 0.8333, 0.1075], ["Ga", 0.5, 0.0, 0.1075], ["Ga", 0.6667, 0.3333, 0.1075], ["Ga", 0.8333, 0.6667, 0.1075], ["Ga", 0.8333, 0.1667, 0.1075], ["N", 0.1667, 0.6667, 0.1208], ["N", 0.3333, 1.0, 0.1208], ["N", 0.1667, 0.1667, 0.1208], ["N", 0.3333, 0.5, 0.1208], ["N", 0.5, 0.8333, 0.1208], ["N", 0.5, 0.3333, 0.1208], ["N", 0.6667, 0.6667, 0.1208], ["N", 0.8333, 1.0, 0.1208], ["N", 0.6667, 0.1667, 0.1208], ["N", 0.8333, 0.5, 0.1208], ["N", 0.0, 0.8333, 0.1208], ["N", 1.0, 0.3333, 0.1208], ["Ga", 0.1667, 0.6667, 0.1613], ["Ga", 0.3333, 1.0, 0.1613], ["Ga", 0.1667, 0.1667, 0.1613], ["Ga", 0.3333, 0.5, 0.1613], ["Ga", 0.5, 0.8333, 0.1613], ["Ga", 0.5, 0.3333, 0.1613], ["Ga", 0.6667, 0.6667, 0.1613], ["Ga", 0.8333, 1.0, 0.1613], ["Ga", 0.6667, 0.1667, 0.1613], ["Ga", 0.8333, 0.5, 0.1613], ["Ga", 0.0, 0.8333, 0.1613], ["Ga", 1.0, 0.3333, 0.1613], ["N", 0.0, 0.5, 0.1745], ["N", 0.1667, 0.8333, 0.1745], ["N", 0.0, 0.0, 0.1745], ["N", 0.1667, 0.3333, 0.1745], ["N", 0.3333, 0.6667, 0.1745], ["N", 0.3333, 0.1667, 0.1745], ["N", 0.5, 0.5, 0.1745], ["N", 0.6667, 0.8333, 0.1745], ["N", 0.5, 0.0, 0.1745], ["N", 0.6667, 0.3333, 0.1745], ["N", 0.8333, 0.6667, 0.1745], ["N", 0.8333, 0.1667, 0.1745], ["Ga", 0.0, 0.5, 0.215], ["Ga", 0.1667, 0.8333, 0.215], ["Ga", 0.0, 0.0, 0.215], ["Ga", 0.1667, 0.3333, 0.215], ["Ga", 0.3333, 0.6667, 0.215], ["Ga", 0.3333, 0.1667, 0.215], ["Ga", 0.5, 0.5, 0.215], ["Ga", 0.6667, 0.8333, 0.215], ["Ga", 0.5, 0.0, 0.215], ["Ga", 0.6667, 0.3333, 0.215], ["Ga", 0.8333, 0.6667, 0.215], ["Ga", 0.8333, 0.1667, 0.215], ["N", 0.1667, 0.6667, 0.2283], ["N", 0.3333, 1.0, 0.2283], ["N", 0.1667, 0.1667, 0.2283], ["N", 0.3333, 0.5, 0.2283], ["N", 0.5, 0.8333, 0.2283], ["N", 0.5, 0.3333, 0.2283], ["N", 0.6667, 0.6667, 0.2283], ["N", 0.8333, 1.0, 0.2283], ["N", 0.6667, 0.1667, 0.2283], ["N", 0.8333, 0.5, 0.2283], ["N", 0.0, 0.8333, 0.2283], ["N", 1.0, 0.3333, 0.2283], ["H", 0.3333, 1.0, 0.2494], ["H", 0.1667, 0.1667, 0.2494], ["H", 0.3333, 0.5, 0.2494], ["H", 0.5, 0.8333, 0.2494], ["H", 0.6667, 0.6667, 0.2494], ["H", 0.6667, 0.1667, 0.2494], ["H", 0.8333, 0.5, 0.2494], ["H", 0.0, 0.8333, 0.2494], ["H", 1.0, 0.3333, 0.2494], ["O", 0.6964, 0.6354, 0.9146], ["O", 0.8278, 0.1568, 0.6199], ["O", 0.6255, 0.1248, 0.9057], ["O", 0.3987, 0.7097, 0.8299], ["O", 0.7755, 0.2423, 0.8018], ["O", 0.3173, 0.9724, 0.8122], ["O", 0.6682, 0.442, 0.7148], ["O", 0.5025, 0.552, 0.9626], ["Zn", 0.6284, 0.9583, 0.8965], ["O", 0.8778, 0.6698, 0.6177], ["Zn", 0.1287, 0.8692, 0.8309], ["Al", 0.3299, 0.986, 0.9491], ["O", 0.0243, 0.9796, 0.617], ["Zn", 0.8371, 0.0275, 0.8546], ["Zn", 0.8222, 0.8188, 0.8149], ["Zn", 0.3517, 0.3142, 0.792], ["O", 0.8923, 0.3918, 0.7053], ["O", 0.2001, 0.1354, 0.7799], ["Al", 0.0163, 0.8289, 0.6314], ["Al", 0.8062, 0.2017, 0.7117], ["Al", 0.1127, 0.0763, 0.8793], ["O", 0.6767, 0.3349, 0.9625], ["Zn", 0.4328, 0.8997, 0.8476], ["O", 0.7693, 0.7758, 0.6935], ["O", 0.5067, 0.5287, 0.8577], ["O", 0.242, 0.3341, 0.9662], ["O", 0.9985, 0.512, 0.6214], ["O", 0.4549, 0.0859, 0.8609], ["Zn", 0.067, 0.184, 0.8045], ["O", 0.6923, 0.483, 0.7954], ["O", 0.6402, 0.187, 0.7012], ["Al", 0.3647, 0.3883, 0.7287], ["Zn", 0.285, 0.4617, 0.6361], ["Zn", 0.2862, 0.5821, 0.6947], ["Zn", 0.0397, 0.8479, 0.7375], ["Al", 0.8287, 0.4935, 0.6357], ["O", 0.2971, 0.6239, 0.9638], ["O", 0.2936, 0.1084, 0.9639], ["Zn", 0.5726, 0.7372, 0.8499], ["Zn", 0.0558, 0.6773, 0.7827], ["O", 0.3338, 0.0081, 0.9137], ["O", 0.3548, 0.1768, 0.6188], ["O", 0.7983, 0.6492, 0.9633], ["O", 0.2145, 0.2091, 0.9038], ["O", 0.9584, 0.6828, 0.7161], ["O", 0.0242, 0.8362, 0.666], ["Al", 0.1723, 0.6587, 0.9483], ["Zn", 0.1882, 0.6278, 0.8411], ["O", 0.2047, 0.1906, 0.6728], ["O", 0.6452, 0.8589, 0.6193], ["Al", 0.3593, 0.1106, 0.8353], ["O", 0.3518, 0.0291, 0.6762], ["O", 0.6198, 0.9584, 0.6663], ["Zn", 0.3325, 0.4905, 0.8418], ["Zn", 0.1588, 0.151, 0.6344], ["Zn", 0.6004, 0.4566, 0.8351], ["O", 0.151, 0.4124, 0.668], ["O", 0.3159, 0.6674, 0.771], ["Zn", 0.8318, 0.8065, 0.8931], ["O", 0.1138, 0.3961, 0.9278], ["Zn", 0.177, 0.8426, 0.8937], ["Al", 0.6669, 0.6777, 0.9482], ["O", 0.2157, 0.6961, 0.9138], ["O", 0.8047, 0.5536, 0.6682], ["O", 0.7138, 0.9978, 0.7236], ["Zn", 0.1811, 0.6664, 0.6387], ["O", 0.3214, 0.6378, 0.617], ["O", 0.7617, 0.4629, 0.852], ["Zn", 0.3498, 0.0019, 0.6378], ["O", 0.058, 0.5532, 0.8118], ["O", 0.0098, 0.1543, 0.87], ["O", 0.8772, 0.0341, 0.8116], ["O", 0.512, 0.0124, 0.6186], ["O", 0.1771, 0.6252, 0.7211], ["Zn", 0.4784, 0.7705, 0.6436], ["O", 0.1935, 0.0673, 0.8484], ["Zn", 0.6486, 0.1726, 0.9437], ["Al", 0.8905, 0.3221, 0.7723], ["Al", 0.3599, 0.1883, 0.6843], ["O", 0.3241, 0.7269, 0.6672], ["O", 0.7734, 0.8238, 0.8558], ["Al", 0.3243, 0.6441, 0.8954], ["O", 0.6654, 0.3957, 0.6152], ["O", 0.9743, 0.9704, 0.7408], ["O", 0.5123, 0.3151, 0.6668], ["Al", 0.5027, 0.3417, 0.6322], ["Zn", 0.9534, 0.3189, 0.6475], ["O", 0.3897, 0.5475, 0.9138], ["O", 0.6149, 0.9559, 0.7815], ["Zn", 0.7698, 0.4985, 0.9382], ["O", 0.1967, 0.8191, 0.9626], ["Zn", 0.128, 0.3272, 0.8912], ["O", 0.7023, 0.8463, 0.9619], ["O", 0.0351, 0.9031, 0.8934], ["O", 0.035, 0.2957, 0.7746], ["O", 0.8423, 0.1791, 0.9571], ["Zn", 0.7401, 0.3741, 0.8852], ["O", 0.7715, 0.2084, 0.7481], ["O", 0.3753, 0.2373, 0.7194], ["O", 0.9941, 0.0366, 0.9606], ["O", 0.4904, 0.0104, 0.9624], ["O", 0.4429, 0.9064, 0.7313], ["Zn", 0.56, 0.266, 0.732], ["Al", 0.8884, 0.7158, 0.6856], ["Al", 0.3184, 0.4892, 0.9467], ["O", 0.1841, 0.8316, 0.7584], ["O", 0.2167, 0.5133, 0.8706], ["Zn", 0.6292, 0.5958, 0.7119], ["Al", 0.7276, 0.0625, 0.8082], ["Al", 0.8369, 0.0085, 0.9456], ["O", 0.9599, 0.7533, 0.8105], ["O", 0.7915, 0.9609, 0.9115], ["Al", 0.6222, 0.576, 0.7763], ["O", 0.0113, 0.5155, 0.9623], ["Zn", 0.7747, 0.8754, 0.7393], ["Al", 0.1094, 0.2627, 0.6892], ["Al", 0.6034, 0.0332, 0.7496], ["O", 0.5122, 0.1382, 0.7632], ["O", 0.4741, 0.7943, 0.8825], ["O", 0.4564, 0.4654, 0.6203], ["O", 0.9554, 0.4989, 0.7603], ["O", 0.699, 0.6875, 0.7488], ["Zn", 0.1808, 0.1665, 0.9418], ["Zn", 0.0964, 0.1586, 0.749], ["O", 0.1384, 0.2989, 0.6173], ["Zn", 0.7665, 0.9464, 0.6871], ["O", 0.4622, 0.271, 0.8184], ["O", 0.1777, 0.8362, 0.6192], ["O", 0.6522, 0.9961, 0.8413], ["Al", 0.9531, 0.3655, 0.9392], ["O", 0.179, 0.3112, 0.7232], ["O", 0.7903, 0.3341, 0.6542], ["O", 0.623, 0.6906, 0.8029], ["Al", 0.6684, 0.0238, 0.6326], ["O", 0.853, 0.407, 0.9172], ["Al", 0.29, 0.7602, 0.7438], ["Zn", 0.8769, 0.544, 0.8211], ["Al", 0.4781, 0.1398, 0.895], ["Zn", 0.1822, 0.4866, 0.7855], ["Zn", 0.5147, 0.4799, 0.8964], ["Zn", 0.4881, 0.9859, 0.6922], ["Zn", 0.6164, 0.2756, 0.7932], ["Al", 0.7272, 0.3763, 0.6861], ["O", 0.428, 0.5342, 0.707], ["Zn", 0.3073, 0.0291, 0.7745], ["O", 0.5488, 0.3223, 0.8997], ["O", 0.9216, 0.1645, 0.689], ["O", 0.2115, 0.7962, 0.8577], ["O", 0.2351, 0.3757, 0.812], ["Al", 0.9906, 0.5444, 0.7243], ["O", 0.4525, 0.4426, 0.7623], ["Zn", 0.4875, 0.7579, 0.7925]]}, "definitions": "The barrier for holes is the channel's valence edge less the insulator's, and that for electrons is the insulator's conduction edge less the channel's. By our own rule, the glass's valence edge passes over one filled level for every 20 anions, which in oxides usually puts it 0.2 to 0.7 eV under the highest, and with nitrogen can put it further. Its conduction edge passes over up to as many empty levels that are spread over fewer than ten atoms.", "run_times": ["r²SCAN and HSE06 on the channel's crystal (4 atoms): 11 s on 16 vCPUs (Intel Xeon).", "melt, quench and vibrations of the glass with PET-MAD, 6 runs (132 atoms): 1,769 to 4,527 s each on 4 vCPUs (AMD EPYC, Intel Xeon).", "r²SCAN relaxation of the glass in the DFT code, 6 runs (132 atoms): 262 to 813 s each on 16 vCPUs (Intel Xeon).", "levels of the glass in the DFT code, once with HSE06 and twice with dielectric-dependent PBE0, 6 runs (132 atoms): 365 to 1,210 s each on 16 vCPUs (AMD EPYC, Intel Xeon).", "melt and quench of the insulator on the channel with PET-MAD, 10 runs (320 atoms): 1,174 to 2,878 s each on 16 vCPUs (AMD EPYC, Intel Xeon).", "r²SCAN relaxation of the stack in the DFT code, 10 runs (410 atoms): 334 to 1,357 s each on 16 vCPUs (Intel Xeon)."]}